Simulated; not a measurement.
{"formula": "K2PuSnTe4", "space_group": "P2/m", "property": "Mössbauer parameters", "of": {"nucleus": "119Sn"}, "method": {"name": "r²SCAN+rVV10", "program": "dft", "known_error": "In our tests its isomer shifts missed 27 measured ones by 0.12 mm/s on average, and its splittings were typically a quarter off, and too large for tin(II)."}, "notes": ["The parameters are for atoms at rest. Velocities are for the γ ray of 23.87 keV. The splitting has the sign of eQVzz, for the excited level's tabulated quadrupole moment Q of −132 mb (Stone, IAEA, INDC(NDS)-0833, 2021).", "The hyperfine field rests on the calculated magnetic order, leaves out its orbital and dipolar parts, and isn't given as a value. At Sb in Pd₂MnSb it was 15% too large (Phys. Rev. C 13, OSTI 7362589).", "The isomer shift is against CaSnO₃ or SnO₂, from the density at the nucleus by a straight line that is fitted to the measured shifts of 27 sites. How well it ranks similar crystals hasn't been tested.", "Spin–orbit coupling is left out, which can move the gradients at and beside Pu, Sn and Te. In our tests it moved some heavy elements' by next to nothing, and Bi's in Bi₂Se₃ by over half.", "The gradients are those of the magnetic state, whose order, uneven filling of the orbitals or slight distortion can give a site a gradient or an asymmetry that the structure's symmetry forbids.", "The remaining notes are on the crystal's structure and ground state.", "A partly filled 5f shell has several states in r²SCAN, and a calculation can end in one that is up to 0.1 eV per atom above the lowest, with another gap and another ranking of the magnetic orders. In our tests, r²SCAN's volumes for metals with moments on plutonium ran from 6% too small to 10% too large.", "The ground state's moments on plutonium are the spins alone, without the orbital moments that spin–orbit coupling brings. The real moments on plutonium, and their order, may be quite different, and in many such metals they vanish.", "DFT can miss strong correlation in the 5f bands of plutonium, so the real states at the Fermi level may be quite different.", "r²SCAN+rVV10 can give a metal moments that are too large, or that the real one lacks, and can choose the wrong order."], "caution": "The crystal's structure or ground state is in some doubt; see the notes after the results.", "structure": {"cell": {"a": 7.884, "b": 4.505, "c": 8.471, "beta": 107.65}, "sites": [["K", "1a", 0, 0, 0], ["K", "1e", 0.5, 0.5, 0], ["Pu", "1f", 0, 0.5, 0.5], ["Sn", "1g", 0.5, 0, 0.5], ["Te", "2m", 0.239, 0, 0.7109], ["Te", "2n", 0.2642, 0.5, 0.2914]], "relaxed_in": "r²SCAN+rVV10", "starting_structure": "a calculated one from the Alexandria database"}, "values": {"sites": {"Sn": {"isomer_shift_mm_per_s": 3.0, "quadrupole_splitting_mm_per_s": -0.19, "Vzz_1e21_V_per_m2": 2.25, "asymmetry": 0.04, "Vzz_axis": "at 27° to its shortest bond (to Te)", "contact_hyperfine_field_T": null}}}, "ground_state": {"method": "r²SCAN+rVV10", "program": "dft", "energy_above_hull_meV_per_atom": 41, "magnetic_order": "antiferromagnetic", "kind_of_order_is_decided_in_this_method": false}, "notes_on_the_results": {"notes": ["At Sn the calculation gives a contact hyperfine field of zero.", "By Löwdin's projections, Sn's valence shell holds 1.73 s and 1.96 p electrons, of which the p orbital along the axis of Vzz holds 0.63 electrons, and the two across it 0.67 each on average. These counts move charge from anions to cations, so they compare only between sites with like neighbours, and to about 0.03 electron. In our tests an imbalance of under 0.2 electron followed the gradient poorly. In a few test crystals an s electron was worth about +3.6 mm/s of shift, and a p electron −0.4.", "The remaining notes are on the crystal's structure and ground state.", "The magnetic order is undecided, since the lowest states are too close to rank with confidence.", "Spin–orbit coupling takes the ground state's density of states at the Fermi level from 0.60 to 0.41 per eV per atom. So large a change may come from a sharp peak, and is then unreliable."]}, "run_times": {"this_property": ["r²SCAN+rVV10 single point with electric field gradients (16 atoms, 336 k-points, spin-polarised): 8.6 min on 16 vCPUs (Intel Xeon).", "r²SCAN+rVV10 single point with electric field gradients (16 atoms, 180 k-points, spin-polarised): 3.4 min on 32 vCPUs (Intel Xeon).", "r²SCAN+rVV10 single point (16 atoms, 180 k-points, spin-polarised): 4.4 min on 32 vCPUs (Intel Xeon).", "Together these used 6.4 vCPU-hours."]}}